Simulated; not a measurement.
{"formula": "LaCo2Al", "space_group": "P6_3/mmc", "property": "orbital make-up of the electronic states", "method": {"name": "r²SCAN, with Löwdin's projections of the states", "program": "our DFT code", "known_error": "In our tests on 61 crystals, our DFT code and VASP agreed within 0.05 eV on a centre and 1 point on a share nine times in ten, but another choice of orbitals often changes a share by 10 to 60% of itself, and typically moves a centre by 0.1 eV, or by 0.3 for an early metal's d and 0.7 for a metal's p."}, "notes": ["Our DFT code projects the states on free atoms' orbitals, made orthogonal by Löwdin's method, and our own script averages over energy, so counts and shares are approximate.", "A shell's centre is the mean energy of the middle 80% of its filled states, over all its element's atoms, and its marks are the means around their 10% and 90% points. Its count includes its share of the bonds, so a formally empty shell has one too.", "Energies are from the Fermi level, and states are counted down to −12 eV, or −17 for La 5d and Al 3p. A shell may have gaps between its marks, so its centre is a mean and needn't be a level. Weight in a distant band can pull a mark far out, and the centre too.", "Densities of states are of both spins, and are converged to about 5%, except beside narrow peaks and in dips. Those at the Fermi level are averaged over about 0.1 eV, so beside a steep edge they take in its tail.", "The rest of the states lies in shells that aren't named, such as most elements' outer s, or in no orbital, as between the atoms. Most metals' empty p shells aren't projected on, so their neighbours' counts and shares take in part of that weight.", "The d shell of La is wide enough to take in part of the neighbours' states, so its weight in the filled states and at the Fermi level can be too high.", "The f shell of La is empty in the free atom, so its count is mixed in from other states, and its weight in the filled states and at the Fermi level depends much on the projection.", "The remaining notes are on the crystal's structure and ground state.", "r²SCAN puts the magnetic metals Cr, Fe and Co too low in energy beside many of their compounds, so one that has been made can seem unstable, most of all where that element is among its competing phases.", "r²SCAN can give a metal moments that are too large, or that the real one lacks, and can choose the wrong order."], "values": {"filled_shells": {"La 5d": {"electrons_per_atom": 2.1, "centre_eV": -2.16, "lower_mark_eV": -5.2, "upper_mark_eV": -0.4}, "La 4f": {"electrons_per_atom": 0.2, "centre_eV": -1.7, "lower_mark_eV": -3.7, "upper_mark_eV": -0.4}, "Co 3d": {"electrons_per_atom": 7.8, "centre_eV": -2.5, "lower_mark_eV": -4.0, "upper_mark_eV": -1.1}, "Al 3p": {"electrons_per_atom": 2.5, "centre_eV": -2.64, "lower_mark_eV": -5.0, "upper_mark_eV": -0.6}}, "states_at_the_fermi_level_per_eV_per_atom": 0.59, "mean_states_per_eV_per_atom_in_ranges_from_the_fermi_level": {"−1.5 to 0 eV": 0.87, "−0.3 to 0 eV": 0.51, "0 to 0.3 eV": 0.76, "0 to 1.5 eV": 1.03}, "shares_at_the_fermi_level_percent": {"Co 3d": 46, "La 5d": 31, "Al 3p": 12, "La 4f": 2, "the rest": 9}, "states_at_the_fermi_level_per_eV_per_atom_of_its_element": {"La 5d": 0.73, "La 4f": 0.059, "Co 3d": 0.55, "Al 3p": 0.27}}, "structure": {"cell": {"a": 4.215, "c": 10.293}, "sites": [["La", "2c", "1/3", "2/3", 0.25], ["Co", "4f", "1/3", "2/3", 0.5168], ["Al", "2a", 0, 0, 0]], "relaxed_in": "r²SCAN", "starting_structure": "a calculated one from the Alexandria database"}, "ground_state": {"method": "r²SCAN", "program": "our DFT code", "energy_above_hull_meV_per_atom": 87, "magnetic_order": "ferromagnetic"}, "notes_on_the_results": {"notes": ["Within 1.5 eV of the Fermi level the density of states, per eV and atom and averaged over about 0.1 eV, is highest (1.58) at −1.25 eV. Within 1.5 eV of the Fermi level it is lowest (0.42) at −0.30 eV."]}, "run_times": {"this_property": ["Our DFT code, r²SCAN single point with density of states (8 atoms, 400 k-points, 2,268-point k-mesh for the density of states, spin-polarised): 39 s on 16 vCPUs (Intel Xeon)."]}}